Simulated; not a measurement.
{"formula": "LiHgUCl6", "space_group": "P312", "property": "refractive index and optical absorption", "method": {"name": "r²SCAN+rVV10 by independent particles, moved to HSE06's gap, without excitons, local fields, phonons or spin–orbit coupling", "program": "dft", "known_error": "We have no test on magnets, and in our tests on 54 other crystals with direct gaps over 1.2 eV, it missed the refractive index measured below the gap by 3% on average."}, "notes": ["Spin–orbit coupling, which is left out, splits a partly filled f shell, and may change the gap and this spectrum markedly.", "The onsets share the error of HSE06's gap. We have no test on such magnets, and in our tests on four magnetic dioxides of actinides HSE06 missed the measured gap by 0.3 eV on average.", "The remaining notes are on the crystal's structure and ground state.", "A partly filled 5f shell has several states in r²SCAN, and a calculation can end in one that is up to 0.1 eV per atom above the lowest, with another gap and another ranking of the magnetic orders. In our tests against measurement, r²SCAN bound uranium's fluorides and chlorides too strongly, by 0.06 to 0.24 eV per atom, and most at its highest valences.", "The ground state's moments on uranium are the spins alone, without the orbital moments that spin–orbit coupling brings. The real moments on uranium, and their order, may be quite different, or they may vanish.", "r²SCAN puts the filled 5f levels of uranium too high and the empty ones too low, so the real gap may be much wider than r²SCAN's, as it was by 1.5 to 2 eV in our tests of three dioxides.", "With spin–orbit coupling a gap in r²SCAN+rVV10 is usually too narrow, so it needn't be nearer the real one than the gap without.", "r²SCAN+rVV10 can choose the wrong magnetic order, or give one to a crystal that really has none."], "caution": "The crystal's structure or ground state is in some doubt; see the notes after the results.", "values": {"refractive_index_at_long_wavelengths": 2.0, "electronic_permittivity": 4.0, "refractive_index_at_589_nm": 1.41, "refractive_index_at_589_nm_by_polarisation": {"across c": 1.59, "along c": 0.96}, "birefringence_at_long_wavelengths": 0.141, "birefringence_at_589_nm": 0.632, "abbe_number": null, "onset_of_direct_absorption_at_1_per_μm_eV": 1.59, "onset_above_band_gap_eV": 0.0, "onset_of_direct_absorption_at_10_per_μm_eV": 1.65, "direct_absorption_at_589_nm_per_μm": 0.17, "efficiency_of_an_ideal_solar_cell_0.5_μm_thick_by_direct_absorption_percent": 20.3}, "structure": {"cell": {"a": 6.433, "c": 8.201}, "sites": [["Li", "1a", 0, 0, 0], ["Hg", "1d", "1/3", "2/3", 0.5], ["U", "1e", "2/3", "1/3", 0], ["Cl", "6l", 0.3362, 0.0183, 0.1769]], "relaxed_in": "r²SCAN+rVV10", "starting_structure": "a calculated one from the Alexandria database"}, "ground_state": {"method": "r²SCAN+rVV10", "program": "dft", "energy_above_hull_meV_per_atom": 124, "magnetic_order": "antiferromagnetic"}, "notes_on_the_results": {"notes": ["Every transition is moved up by 0.53 eV, which makes the least direct gap 1.59 eV, as in HSE06. That is also its band gap.", "The transition across r²SCAN+rVV10's least direct gap is weak: its Kane energy 2|p|²/m is 0.07 eV, as a mean over polarisations (0.10 across c and 0.00 along c). That is summed over the 2 transitions within about 0.03 eV of the lowest. No transition at that point up to 3.0 eV higher has a mean Kane energy of 1 eV. But absorption is strong just above that gap, so the transition across the least direct gap doesn't describe the edge.", "The polarisations' onsets lie close together: their spread, from where one reaches 1 per μm to where all do, is 0.01 eV.", "Up to 9 eV, the mean ε₂, smoothed by 0.1 eV, has 8 peaks, of which the lowest in energy and the most prominent are 4.8 at 1.7 eV, 2.8 at 3.9 eV, 4.0 at 5.9 eV and 3.5 at 7.3 eV.", "Light of 589 nm lies above the direct gap, so the index there is the real part of a complex one, which we haven't tested and which can change fast with the wavelength. The mean index doesn't rise from 656 nm to 486, where it is 1.65 and 1.53, so it has no Abbe number.", "Sunlight (AM1.5G) offers 25.8 mA/cm² above the band gap of 1.59 eV, of which a film 500 nm thick on a mirror, with no reflection at its front, absorbs 17.2. With only the radiative loss of a perfect absorber with that gap, a film's efficiency would be 20.3%.", "In a magnet one shift for all transitions is crude, and those within an ion's own shell, which colour many such crystals, are missing. With uranium, spin–orbit coupling could lower the edge by anything from almost nothing to about 1.2 eV, and no value from this spectrum is corrected for that. If p, d or f levels of Hg and uranium form a band edge, spin–orbit coupling mixes them, which can brighten a weak or forbidden transition, though not one that parity forbids. r²SCAN+rVV10 misplaces the f levels of uranium, so the transitions from or to them are unreliable.", "The remaining notes are on the crystal's structure and ground state.", "The crystal's strongest bonds, judged by their lengths, formed layers before its relaxation, and now form a three-dimensional network."]}, "run_times": {"this_property": ["HSE06 single point with band energies (18 atoms, 12 k-points, bands at 4 k-points, spin-polarised): 6.1 min on 16 vCPUs (Intel Xeon).", "HSE06 single point with band energies (18 atoms, 12 k-points, bands at 4 k-points, spin-polarised): 2.2 min on 32 vCPUs (Intel Xeon).", "PBEsol+U single point, 2 runs (18 atoms, 9 k-points, spin-polarised): 11 s each on 4 vCPUs (Intel Xeon).", "PBEsol+U search for the lowest filling of the orbitals (18 atoms, 9 k-points, spin-polarised, light settings): 32 s on 4 vCPUs (AMD EPYC).", "r²SCAN+rVV10 single point with independent-particle optics, 2 runs (18 atoms, 75 k-points, spin-polarised): 78 s (1 k-point for the optics, 54 empty bands) and 8.6 min (126 empty bands, k·p interpolation between the k-points) on 16 vCPUs (Intel Xeon).", "Together these used 5.5 vCPU-hours."]}}